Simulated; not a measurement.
{"formula": "Li3TlTiS4", "space_group": "P-43m", "property": "point defect", "of": {"defect": "interstitial H"}, "method": {"name": "r²SCAN+rVV10 supercell at one k-point, searched from several starting structures in PBEsol, corrected for its size, and set against HSE06's band edges", "program": "VASP 6.6.1, with our DFT code for the band edges and the permittivity, and pydefect 0.10.1 for the correction", "known_error": "Hydrogen's levels were 0.07 eV from measured ones on average in eight semiconductors, though in wide gaps it came out deep where a shallow state is also seen; formation energies were 0.5 eV off for Schottky and Frenkel pairs, nearly all in halides, and a like calculation of neutral oxygen vacancies was 0.8 eV off."}, "notes": ["Charges from +1 to −1 were calculated, in a supercell of 54 atoms whose images lie 10.5 Å apart. There, at one mean-value k-point, away from Γ, VASP relaxed twelve defect structures with PBEsol, and then, with r²SCAN+rVV10, the best at each charge that the defect held. A relaxation stops, often at its first step in the second functional, once it is predicted to gain under 4 meV more in the first or 8 meV in the second, and that gain is counted. One that runs out of steps may have up to 50 meV left. The size correction (after Kumagai and Oba) uses a static permittivity of 7.6.", "Only its likeliest places were calculated, so a lower one may have been missed. Only the nearest neighbours are listed, so longer bonds may be left out. In such a compound of Tl, HSE06's gap may be too wide as well as too narrow, and the levels' depths err with it. The edges' error also passes into the formation energies of charged states, and of those with a shallow or localised carrier.", "The remaining notes are on the crystal's structure and ground state.", "The gap in r²SCAN+rVV10 is typically 20 to 30% too narrow, by our tests."], "caution": "Some of these results are doubtful; see the notes after them.", "structure": {"cell": {"a": 6.075}, "sites": [["Li", "3c", 0, 0.5, 0.5], ["Tl", "1a", 0, 0, 0], ["Ti", "1b", 0.5, 0.5, 0.5], ["S", "4e", 0.2869, 0.2869, 0.2869]], "relaxed_in": "r²SCAN+rVV10", "starting_structure": "a calculated one, made by putting other elements into a structure from the Materials Project or the Crystallography Open Database and relaxing it with the learned potential PET-OMat"}, "values": {"host_band_gap_eV": 3.6, "stable_charges": [1, -1], "transition_levels": [{"charges": "+1/-1", "above_valence_band_eV": 2.33, "below_conduction_band_eV": 1.27}], "formation_energy_with_fermi_level_at_valence_band_top_eV": {"+1": -0.29, "0": 2.15, "-1": 4.37}, "formation_energy_with_fermi_level_in_mid_gap_eV": 1.51, "growth_for_these_energies": {"favours_the_defect": "most", "chemical_potentials_from_elements_at_0_K_eV": {"H": -0.71}, "in_equilibrium_with": ["H₂ gas at 1000 K and 1 bar"]}, "capture_of_a_carrier": {"charge_before": -1, "captures": "hole", "zero_phonon_line_eV": 2.22, "relaxation_energy_eV": 1.02, "mean_phonon_energy_meV": null, "huang_rhys_factor": null, "classical_barrier_to_nonradiative_capture_eV": null, "emission_peak_if_radiative_eV": 1.2, "emission_width_at_300_K_eV": 0.56}}, "ground_state": {"method": "r²SCAN+rVV10", "program": "our DFT code", "energy_above_hull_meV_per_atom": 75, "magnetic_order": "none"}, "notes_on_the_results": {"notes": ["Aligned by the mean electrostatic potential, HSE06's valence-band top lies 0.31 eV below r²SCAN+rVV10's, and its conduction-band bottom 0.39 eV above r²SCAN+rVV10's, whose gap is 2.91 eV with the supercell's settings. These values leave out spin–orbit coupling, which narrows the ground state's gap by 0.07 eV. Unless it is said below, a deep level stays put while those edges move, so its depth changes by that edge's shift.", "The level (+1/−1) takes more than one electron at once (negative U), and there the charge 0 lies 0.11 eV higher.", "At a charge of +1, it has 1 S at 1.33 Å. At a charge of −1, it has 1 Ti at 1.95 Å and 2 Li at 2.33 Å.", "At a charge of −1 the defect can capture a hole from the valence-band top, which frees 2.22 eV. The atoms then rearrange, by 12.1 amu^½ Å in mass-weighted distance, and give 1.02 eV to phonons, so the emission peaks at 1.20 eV. Of that relaxation, 0.16 eV is the correction for the cell's size, mostly for the ions' polarisation beyond it. The motion and its forces are only those within the cell. An atom moves by 1.5 Å or more, so that distance is too long if a like site lies nearer. By the forces that set off that motion, the phonons' mean energy is 22 meV, and so the Huang–Rhys factor is 46. That makes the band 0.35 eV wide at half its height in the cold, and 0.56 eV at 300 K. The two states' parabolas cross 0.36 eV up, which is the classical barrier to capture without light. Any error in HSE06's gap passes into these energies. This capture is at the level (0/−1), 2.22 eV above the valence-band top and 1.38 eV below the conduction-band bottom. That isn't among the levels above, since the state at a charge of 0 misses being stable by 0.11 eV where it comes nearest. In that state, with one unpaired electron and 86% of the atoms' spin on one Ti, it has 1 S at 1.35 Å. One pair of parabolas doesn't describe so long a move, so the phonons' energy, the Huang–Rhys factor and the barrier can't be trusted. The hole is taken from its band's edge, though by this method it first traps itself in this crystal, by 0.55 eV, which would lower the zero-phonon line by as much. In our tests in GaN, this method's emission peaks were 0.15 to 0.9 eV too low.", "H₂ is taken as no richer than at 1000 K and 1 bar, and all else is at 0 K. Steam and hydrogen's other gaseous compounds are counted only as solids at 0 K, so in a crystal that hydrogen reduces easily the true formation energy is higher. With the Fermi level less than 0.29 eV above the valence-band top its energy is below zero, so it would form until it had pushed the Fermi level back."]}, "run_times": {"this_property": ["Our DFT code, r²SCAN single point, 2 runs (9 atoms): 7 s (256 k-points) and 8 s (54 k-points) on 4 vCPUs (AMD EPYC).", "Our DFT code, r²SCAN single point with band energies, 3 runs (9 atoms): from 8 s (54 k-points, bands at 19 k-points) to 8 s (5×5×5 k-mesh, bands at 4 k-points) on 4 vCPUs, summing to 24 s.", "Our DFT code, HSE06 single point with band energies, 2 runs (9 atoms, 54 k-points): 23 s (bands at 2 k-points) and 30 s (bands at 1 k-point) on 16 vCPUs (Intel Xeon).", "Our DFT code, r²SCAN DFPT Γ-point phonons, permittivity and Born charges with their ground state (9 atoms, 5×5×5 k-mesh, further k-points of its own for the field's response): 20 s on 16 vCPUs (Intel Xeon).", "pydefect, finite-size charge corrections, 13 runs: 2 to 3 s each on 4 vCPUs (AMD EPYC), summing to 35 s.", "Its runs, timed or not, include those on the perfect crystal, and any on an element, but not those behind its hull of competing phases."]}}